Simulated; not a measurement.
{"formula": "CaSnO3", "space_group": "Pnma", "property": "infrared spectrum", "method": {"name": "r²SCAN, from the harmonic vibrations at Γ and the Born charges", "program": "dft", "known_error": "In our tests of r²SCAN on 200 measured infrared and Raman lines of 41 crystals, half of the frequencies were within 1.6% and nine in ten within 7%, soft ones worst, but no intensity was compared with a measurement."}, "notes": ["By symmetry, the optical modes are 7Ag + 5B1g + 7B2g + 5B3g, seen in Raman spectra alone; 9B1u + 7B2u + 9B3u, seen in infrared spectra alone; and 8Au, seen in neither.", "The lines are at their harmonic, transverse frequencies. Stability away from Γ wasn't calculated. Only some are described one by one, mostly the strongest. Intensities are areas, averaged over directions and for a mole of the formula as it's written. A relative one has the largest as 100, and is null where symmetry forbids the line. Brackets give the direction of the field that is absorbed. Only the main shares of the kinetic energy are given. A line with no motion named may still stretch bonds.", "The values leave out spin–orbit coupling.", "The remaining notes are on the crystal's structure and ground state.", "The gap in r²SCAN is typically 20 to 30% too narrow, by our tests."], "values": {"infrared_active_lines": 25, "strongest_line_cm-1": 302, "its_intensity_km_per_mol": 632, "total_intensity_km_per_mol": 3712, "highest_polar_longitudinal_frequency_cm-1": 726, "lines": [{"frequency_cm-1": 103, "symmetry": "Au", "relative_intensity": null, "raman_active": false, "kinetic_energy": "Sn 55%, O 31%"}, {"frequency_cm-1": 160, "symmetry": "B2u (∥ b)", "relative_intensity": 28, "raman_active": false, "kinetic_energy": "Ca 44%, Sn 34%, O 22%"}, {"frequency_cm-1": 236, "symmetry": "B2u (∥ b)", "relative_intensity": 26, "raman_active": false, "kinetic_energy": "Sn 68%, O 28%"}, {"frequency_cm-1": 302, "symmetry": "B3u (∥ a)", "relative_intensity": 100, "raman_active": false, "kinetic_energy": "O 64%, Sn 29%"}, {"frequency_cm-1": 374, "symmetry": "B2u (∥ b)", "relative_intensity": 66, "raman_active": false, "kinetic_energy": "O 80%, Sn 16%"}, {"frequency_cm-1": 392, "symmetry": "B1u (∥ c)", "relative_intensity": 72, "raman_active": false, "kinetic_energy": "O 80%, Sn 15%"}, {"frequency_cm-1": 616, "symmetry": "B3u (∥ a)", "relative_intensity": 65, "raman_active": false, "kinetic_energy": "O 95%", "motion": "stretches Sn–O"}, {"frequency_cm-1": 622, "symmetry": "B2u (∥ b)", "relative_intensity": 53, "raman_active": false, "kinetic_energy": "O 95%", "motion": "stretches Sn–O"}, {"frequency_cm-1": 641, "symmetry": "B1u (∥ c)", "relative_intensity": 45, "raman_active": false, "kinetic_energy": "O 96%", "motion": "stretches Sn–O"}, {"frequency_cm-1": 725, "symmetry": "B3g", "relative_intensity": null, "raman_active": true, "kinetic_energy": "O 100%", "motion": "stretches Sn–O"}], "all_absorbing_lines_cm-1": [112, 143, 149, 160, 195, 206, 220, 236, 239, 264, 272, 273, 302, 303, 322, 368, 374, 392, 424, 427, 493, 609, 616, 622, 641], "their_relative_intensities": [14, 4, 1, 28, 26, 11, 2, 26, 25, 2, 1, 1, 100, 0, 3, 23, 66, 72, 3, 0, 11, 2, 65, 53, 45]}, "structure": {"cell": {"a": 5.684, "b": 7.894, "c": 5.513}, "sites": [["Ca", "4c", 0.0533, 0.25, 0.4859], ["Sn", "4a", 0, 0, 0], ["O", "4c", 0.4615, 0.25, 0.6034], ["O", "8d", 0.2012, 0.5542, 0.6978]], "relaxed_in": "r²SCAN", "starting_structure": "a measured one from the Crystallography Open Database"}, "ground_state": {"method": "r²SCAN", "program": "dft", "energy_above_hull_meV_per_atom": 0, "magnetic_order": "none"}, "notes_on_the_results": {"notes": ["The Born charges, as means over directions and each element's atoms, are 2.42 for Ca, 4.23 for Sn and −2.21 for O."]}, "run_times": {"this_property": ["r²SCAN DFPT Γ-point phonons, permittivity and Born charges with their ground state (20 atoms, 36 k-points, 144-point k-mesh for the field's response in a reduced basis): 4.4 min on 16 vCPUs (AMD EPYC)."]}}